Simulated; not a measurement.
{"formula": "Y6Rh2Bi", "space_group": "Immm", "property": "relaxed structure and formation energy", "method": {"name": "r²SCAN", "program": "our DFT code", "known_error": "On alloys and other crystals with few anions or none in our tests, it missed measured formation enthalpies by 0.05 eV per atom and volumes by 1.5% on average. Its competing phases and elements may have used any of our builds. Put on one zero, their energies agreed within 0.13 meV per atom in nine of ten, but about one magnetic run in fifty ended in another state."}, "notes": ["A learned potential took the relaxation's first steps, and DFT finished it. No distortion of lower symmetry was looked for, except any that an order of spins or orbitals brings, so the crystal may be unstable against one.", "The values with spin–orbit coupling rest on a further run, with no atom moved and the spins started along c. All the others leave it out. In our tests on six compounds, our DFT code and VASP differed by 0.01 eV per atom on average in the coupling's effect on the formation energy.", "The hull is built from a list of measured and predicted phases of these elements, in the same method. Most of those were relaxed by a learned potential and then loosely by DFT, which in a few left the potential's cell as it was.", "In our tests the cohesive energies of 22 transition metals missed by 0.4 eV per atom on average, and a compound carries its elements' errors in proportion.", "Without spin–orbit coupling, which lowers free atoms of Tl, Pb, Bi and Po, the cohesive energy is too high.", "The states at the Fermi level are averaged over about 0.1 eV.", "A label such as Y1 counts that element's sites, in the structure's order.", "The formation energy is relative to hcp Y (ferromagnetic in r²SCAN, unlike the real metal; the moments lower that metal by about 40 meV per Y atom), fcc Rh and rhombohedral Bi.", "Our list of phases has no other structure of this formula, so none was compared."], "caution": "Some of these results are doubtful; see the notes after them.", "structure": {"cell": {"a": 9.46, "b": 9.827, "c": 10.438}, "sites": [["Y", "8l", 0, 0.2923, 0.231], ["Y", "8m", 0.188, 0, 0.1693], ["Y", "8n", 0.2952, 0.3203, 0], ["Rh", "4g", 0, 0.1622, 0], ["Rh", "4i", 0, 0, 0.3655], ["Bi", "2b", 0, 0.5, 0.5], ["Bi", "2d", 0.5, 0, 0.5]], "relaxed_in": "r²SCAN", "before_relaxation": {"source": "a calculated one from the Alexandria database", "space_group": "Immm", "cell": {"a": 9.463, "b": 9.804, "c": 10.513}, "sites": [["Y", "8l", 0, 0.293, 0.2342], ["Y", "8m", 0.1895, 0, 0.1701], ["Y", "8n", 0.2926, 0.3192, 0], ["Rh", "4g", 0, 0.1621, 0], ["Rh", "4i", 0, 0, 0.3672], ["Bi", "2b", 0, 0.5, 0.5], ["Bi", "2d", 0.5, 0, 0.5]]}}, "values": {"formation_energy_eV_per_atom": -0.653, "energy_above_hull_meV_per_atom": 66, "cohesive_energy_eV_per_atom": 4.86, "band_gap_eV": 0.0, "states_at_fermi_level_per_eV_per_atom": 0.72, "unenhanced_sommerfeld_coefficient_mJ_per_K2_per_mol_of_atoms": 1.69, "density_g_per_cm3": 6.49, "volume_Å3_per_atom": 26.96, "magnetic_order": "ferromagnetic", "kind_of_order_is_decided_in_this_method": false, "net_moment_μB_per_formula_unit": 0.45, "formation_energy_with_spin_orbit_eV_per_atom": -0.641, "band_gap_with_spin_orbit_eV": 0.0, "states_at_fermi_level_with_spin_orbit_per_eV_per_atom": 0.72, "dimensions_of_bonding": 3, "is_polar": false, "nearest_neighbours_Å": {"Y–Rh": 2.71, "Y–Bi": 3.16}, "neighbours": {"Y1": "2 Rh at 2.73 and 3.20 Å, 2 Bi at 3.16 and 3.47 Å and 8 Y at 3.44 to 3.74 Å", "Y2": "3 Rh (1 at 2.71 and 2 at 2.97 Å), 8 Y at 3.44 to 3.75 Å and 1 Bi at 3.44 Å", "Y3": "3 Rh (2 at 2.97 and 1 at 3.20 Å), 2 Bi at 3.30 and 3.70 Å and 7 Y at 3.53 to 3.75 Å", "Rh1": "8 Y (2 at 2.73, 4 at 2.97 and 2 at 3.20 Å), 1 Rh at 3.19 Å and 1 Bi at 3.32 Å", "Rh2": "8 Y (2 at 2.71, 4 at 2.97 and 2 at 3.20 Å) and 1 Rh at 2.81 Å", "Bi1": "12 Y (4 at 3.44, 4 at 3.47 and 4 at 3.70 Å) [icosahedron]", "Bi2": "8 Y (4 at 3.16 and 4 at 3.30 Å) and 2 Rh at 3.32 Å"}, "lowest_mixture_of_other_formulas": [{"formula": "Y7Rh3", "space_group": "Pnma", "share_of_atoms": 0.556, "formation_energy_eV_per_atom": -0.613, "structure_is_by_analogy": true}, {"formula": "Y5RhBi2", "space_group": "Pnma", "share_of_atoms": 0.444, "formation_energy_eV_per_atom": -0.851, "structure_is_by_analogy": true}], "energy_above_that_mixture_meV_per_atom": 66}, "notes_on_the_results": {"notes": ["Its moments are too faint for the states to be ranked, so the kind of order isn't decided.", "DFT often gives a metal weak moments that the real one lacks, so this one's may not be real."]}, "run_times": {"relaxation_and_ground_state": ["The learned potential PET-MAD, first guess at the structure, which DFT may not use (18 atoms): 12 s on 4 vCPUs (AMD EPYC).", "Our DFT code, r²SCAN single point, 2 runs (18 atoms): 25 s (4×4×4 k-mesh, light settings) and 53 s (3×3×3 k-mesh, spin-polarised) on 4 vCPUs (Intel Xeon).", "Our DFT code, r²SCAN single point, 10 runs (spin-polarised): from 10 s (18 atoms, 72 k-points, light settings) to 3.2 min (36 atoms, 36 k-points, light settings) on 16 vCPUs, summing to 10 min.", "Our DFT code, r²SCAN relaxation (18 atoms, 96 k-points, spin-polarised, 7 steps): 84 s on 16 vCPUs (Intel Xeon).", "Our DFT code, r²SCAN single point with band energies (18 atoms, 192 k-points, bands at 107 k-points, spin-polarised): 2.7 min on 16 vCPUs (Intel Xeon).", "Our DFT code, r²SCAN single point with density of states (18 atoms, 45 k-points, 360-point k-mesh for the density of states, spin-polarised): 41 s on 16 vCPUs (Intel Xeon).", "Our DFT code, r²SCAN+SOC single point with density of states (18 atoms, 45 k-points, 360-point k-mesh for the density of states): 85 s on 16 vCPUs (AMD EPYC).", "Together these used 4.5 vCPU-hours."]}}